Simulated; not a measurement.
{"formula": "Cs3Sb2I9", "space_group": "P-3m1", "property": "the gap in a hybrid that is tuned to an exact condition in this crystal", "method": {"name": "an optimally tuned hybrid, starting from the crystal as relaxed in r²SCAN+rVV10", "program": "Our DFT code; Quantum ESPRESSO 7.5 and the patched development version 8.0dev_s227 for the tuning; Wannier90 4.0.3", "run_in": "an optimally tuned hybrid with spin–orbit coupling", "in_general": "It is a PBE-based variant of Wing et al.'s hybrid (arXiv:2012.03278). Exact exchange has a share 1/ε∞ at long range. At short range it is tuned until removing an electron from a valence Wannier function costs its level's depth. Elements beyond Ni bring spin–orbit coupling. On 16 simple solids' measured cells, ours missed measured gaps by 0.13 eV on average, 0.4 at worst, allowing for omitted zero-point motion. Quantum ESPRESSO gives the energies, Wannier90 the function, pydefect the images' term and our DFT code the bands. Our own scripts find the share and the function's level and spread, and take spin–orbit coupling and off-mesh edges from a simpler hybrid.", "caveats": ["With r²SCAN's permittivity in place of a hybrid's, this version's gaps lay 0.1 eV under the published method's on average in 16 solids, and 0.3 eV under at most."]}, "notes": ["The crystal as relaxed in r²SCAN+rVV10 was calculated, with no atom moved, in a hybrid based on PBE whose share of exact exchange changes smoothly with the distance between electrons, from one value to another, and is half-way at 1.3 Å. That distance, set by a range parameter of 0.2 per bohr, is held fixed. Quantum ESPRESSO and Wannier90 tuned the share, and our DFT code gave the bands.", "The share at short range was tuned on a Wannier function of the topmost isolated valence bands (27 per formula unit), the one whose mean level was highest in a first trial. Its centre is at I, and its spread is 2.52 Å²."], "structure": {"cell": {"a": 8.39, "c": 10.364}, "sites": [["Cs", "1a", 0, 0, 0], ["Cs", "2d", "1/3", "2/3", 0.3294], ["Sb", "2d", "1/3", "2/3", 0.8105], ["I", "3e", 0.5, 0, 0], ["I", "6i", 0.1656, 0.8344, 0.6614]], "relaxed_in": "r²SCAN+rVV10", "starting_structure": "a measured one from the Crystallography Open Database"}, "values": {"band_gap_by_the_optimally_tuned_hybrid_in_eV": 2.25, "excess_of_the_least_direct_gap_over_the_band_gap_by_the_optimally_tuned_hybrid_in_eV": 0.03, "tuned_share_of_exact_exchange_at_short_range_in_%": 41.3, "spread_of_the_Wannier_function_that_it's_tuned_on_in_Å²": 2.52}, "notes_on_the_results": {"notes": ["At long range the share is 18.4%, the inverse of the electronic permittivity, which by perturbation theory in r²SCAN is 5.44, the mean of the principal values 5.34, 5.49 and 5.49.", "In exact theory, taking an electron out of the highest filled level costs just that level's depth. A solid's bands are too spread out to show whether a hybrid obeys this, so it is asked of the function. In a cell of 42 atoms, with 0.31 eV added for the hole's periodic images, taking the electron out cost 0.26 eV more than the depth at a share of 27%, and 0.02 eV more than the depth at a share of 40%. A straight line through those gives the tuned share, 41.3%. An error of a tenth in the images' term would move that by 1.7 points.", "Band gap in the tuned hybrid, with spin–orbit coupling: 2.25 eV, indirect, from a point near k = (0.13, 0.07, 0) to Γ. At their nearest, the two edges' k-points lie 0.15 Å⁻¹ apart. The least direct gap is 2.28 eV, at Γ. Without the coupling the band gap is 2.40 eV. The change that the coupling makes was found on a coarser k-mesh. Here k is in the reciprocal axes of the conventional cell."]}, "run_times": {"this_calculation": ["Our DFT code, r²SCAN DFPT permittivity and Born charges with their ground state (14 atoms, 36 k-points, further k-points of its own for the field's response): 6.6 min on 16 vCPUs (Intel Xeon).", "pydefect, image-charge correction: 2 s on 4 vCPUs (AMD EPYC).", "Our DFT code, PBE-based global hybrid single point with band energies, 2 runs (14 atoms): 96 s (9 k-points, bands at 5 k-points) and 2.8 min (18 k-points, bands at 3 k-points) on 16 vCPUs.", "Our DFT code, range-separated hybrid single point, 2 runs (14 atoms): 57 s (9 k-points) and 2.4 min (18 k-points) on 16 vCPUs (Intel Xeon).", "Our DFT code, r²SCAN+SOC single point with band energies (14 atoms, 18 k-points, with a search for the band edges over many further k-points): 20 s on 16 vCPUs (AMD EPYC).", "Our DFT code, PBE-based global hybrid+SOC single point with band energies (14 atoms, 9 k-points, bands at 2 k-points): 5.0 min on 32 vCPUs (AMD EPYC)."]}}